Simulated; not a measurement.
{"formula": "PmTb4N5", "space_group": "I4/m", "property": "relaxed structure and formation energy", "method": {"name": "r²SCAN", "program": "our DFT code", "known_error": "On compounds of trivalent lanthanides with 4f in the core in our tests, it missed measured volumes by 1.5% and five formation enthalpies by 0.1 eV per atom on average. Its competing phases and elements may have used any of our builds. Put on one zero, their energies agreed within 0.13 meV per atom in nine of ten, but about one magnetic run in fifty ended in another state."}, "notes": ["A learned potential took the relaxation's first steps, and DFT finished it. No distortion of lower symmetry was looked for, except any that an order of spins or orbitals brings, so the crystal may be unstable against one.", "The hull is built from a list of measured and predicted phases of these elements, in the same method. Most of those were relaxed by a learned potential and then loosely by DFT, which in a few left the potential's cell as it was.", "The density takes Pm's mass number as 145.", "A label such as N1 counts that element's sites, in the structure's order.", "Our list of phases has no other structure of this formula, so none was compared.", "Pm and Tb are calculated as trivalent, with their 4f electrons held in the core, so those moments and levels are left out. Their PAW files are pslibrary's, regenerated with an added f projector that was set by agreement with VASP.", "Holding 4f in the core leaves false steps in formation energy from one lanthanide to the next. The energy above the hull mostly cancels these steps. A frozen 4f shell overstates the lanthanides' contraction. In our r²SCAN tests against measured cells, insulators' volumes were typically 2% too large with Pr or Nd and 1 to 2% too small with Dy to Tm, against 0.5% too large with Y, La or Lu.", "Promethium has no stable isotope, so this crystal is radioactive."], "caution": "Some of these results are doubtful; see the notes after them.", "values": {"formation_energy_eV_per_atom": -1.876, "energy_above_hull_meV_per_atom": 10, "band_gap_eV": 0.28, "gap_is_direct": false, "least_direct_gap_eV": 0.51, "density_g_per_cm3": 9.24, "volume_Å3_per_atom": 15.28, "magnetic_order_without_4f_moments": "none", "dimensions_of_bonding": 3, "is_polar": false, "nearest_neighbours_Å": {"Tb–N": 2.44, "Pm–N": 2.48}, "neighbours": {"Pm": "6 N (2 at 2.48 and 4 at 2.52 Å) and 12 Tb at 3.51 Å [PmN₆ octahedron]", "Tb": "6 N (1 at 2.44, 3 at 2.48 and 2 at 2.49 Å), 9 Tb (1 at 3.49, 4 at 3.50 and 4 at 3.52 Å) and 3 Pm at 3.51 Å [TbN₆ octahedron]", "N1": "2 Pm at 2.48 Å and 4 Tb at 2.49 Å", "N2": "5 Tb (1 at 2.44, 3 at 2.48 and 1 at 2.49 Å) and 1 Pm at 2.52 Å"}, "lowest_mixture_of_other_formulas": [{"formula": "TbN", "space_group": "Fm-3m", "share_of_atoms": 0.8, "formation_energy_eV_per_atom": -1.939, "structure_is_from": "the Materials Project"}, {"formula": "PmN", "space_group": "Fm-3m", "share_of_atoms": 0.2, "formation_energy_eV_per_atom": -1.671, "structure_is_from": "the Materials Project"}], "energy_above_that_mixture_meV_per_atom": 10}, "structure": {"cell": {"a": 7.845, "c": 4.965}, "sites": [["Pm", "2a", 0, 0, 0], ["Tb", "8h", 0.1989, 0.4004, 0], ["N", "2b", 0, 0, 0.5], ["N", "8h", 0.1018, 0.6952, 0]], "relaxed_in": "r²SCAN", "before_relaxation": {"source": "a calculated one from the Alexandria database", "space_group": "I4/m", "cell": {"a": 7.872, "c": 4.986}, "sites": [["Pm", "2a", 0, 0, 0], ["Tb", "8h", 0.199, 0.4004, 0], ["N", "2b", 0, 0, 0.5], ["N", "8h", 0.1016, 0.6956, 0]]}}, "notes_on_the_results": {"notes": ["With a gap as narrow as this crystal's, r²SCAN can put the wrong valley lowest, as it does in Ge.", "Through its 6 N, Pm shares edges with 12 Tb, and corners with 2 Pm (Pm–N–Pm 180°) and 4 Tb. Through its 6 N, Tb shares edges with 3 Pm and 9 Tb, and corners with 1 Pm and 5 Tb (Tb–N–Tb 178 to 180°).", "The formation energy is relative to double hcp Pm, hcp Tb (taken without spin, though weak 5d moments would lower that metal by about 20 meV per atom in r²SCAN with 4f frozen) and N₂ molecules.", "No moments survive from a start with parallel spins.", "The band gap is indirect, from Γ to the zone-boundary point k = (0.5, 0.5, 0). The least direct gap lies at the zone-boundary point k = (0.5, 0.5, 0). Here k is in the reciprocal axes of the conventional cell.", "In r²SCAN, a gap as narrow as this crystal's is often half the real one, or less."]}, "run_times": {"relaxation_and_ground_state": ["The learned potential PET-OMat, first guess at the structure, which DFT may not use (10 atoms): 9 s on 4 vCPUs (AMD EPYC).", "Our DFT code, r²SCAN single point, 4 runs (10 atoms): from 9 s (96 k-points, spin-polarised, light settings) to 22 s (256 k-points) on 4 vCPUs (Intel Xeon), summing to 50 s.", "Our DFT code, r²SCAN relaxation (10 atoms, 160 k-points, 5 steps): 16 s on 4 vCPUs (Intel Xeon).", "Our DFT code, r²SCAN single point with band energies, 2 runs (10 atoms, 160 k-points): 11 s (bands at 22 k-points) and 24 s (bands at 112 k-points) on 4 vCPUs (Intel Xeon).", "Together these used 7.3 vCPU-minutes."]}}